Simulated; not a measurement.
{"step": "Ni(CO)* → Ni* + CO*", "covered_by": "Si*, 15 in the cell, or 13.0 a nm²", "face": "NiSi(111)", "about": "Part of a network of reactions for the thermal atomic layer deposition of NiSi on itself. The slab was cut from the crystal at rev-vdW-DF2's lattice (a = 5.156, b = 3.364, c = 5.600 Å), and is 8.2 Å thick, with its lowest 57% of atoms held and Ni and Si outermost. In rev-vdW-DF2 it had the lowest surface energy, by only 1 to 3%, of 39 endings of 9 low-index faces that aren't polar, each in its smallest cell, at chemical potentials midway between those of the film's equilibria with its two neighbouring solids. In rev-vdW-DF2's tests of this slab with Cl, CO and an adatom, a finer k-mesh than the energies' moved an energy of adsorption by up to 0.01 eV (0.8%), a wider cell (where the site was the same) by 0.009 eV (0.7%), and more held layers by 0.03 eV (2.3%), where the percentages are of those energies' mean size.", "method": "Plane-wave PAW DFT in our DFT code. rev-vdW-DF2 made the structures and vibrations, from starts that learned potentials proposed, and r²SCAN+rVV10, optB88-vdW and RPBE are single points on those structures. optB88-vdW is close kin to rev-vdW-DF2, so their agreement shows little. RPBE has no dispersion, so it binds large fragments too weakly, to the slab and to each other. A star marks what is adsorbed. Energies are electronic, with no zero-point energy unless they say so. PET-MAD ran with D3 dispersion. The slab is Ni42Si48, with its lowest 51 atoms held, in a cell of 1.16 nm² by 27.5 Å, with a dipole correction. Its k-mesh is 2×2 shifted for structures and 3×3 shifted for energies, which are extrapolated from a Gaussian smearing of 0.2 eV. Each energy had a search for lower electronic states. rev-vdW-DF2's also tested for a magnet, and the other methods have spin only where it found one. In a bond or a structure the slab's atoms are marked (s) and the layer's (l), and z is from the slab's highest atom under the layer alone. Atoms count as bonded within 1.22 times the sum of their covalent radii plus 0.1 Å, and hollows of different stacking aren't told apart. Wavenumbers are with the slab held still, so by the reduced mass the stretch of a bond to one of its atoms is too low, by up to about half where that atom is much the lighter. The layer is held still too, so the stretch of a heavy atom's bond to one of its light atoms can be several times too low. The layer serves as the surface. Its atoms stay near their places in the lowest arrangement found in which all touch the slab, and none of the slab's moves by over about 1.8 Å. Each energy is taken against that layer alone. Whatever the equation names is added to the whole layer. Whether such a layer would form, or last at a process's temperature, isn't tested here. Each reactant and product is at its lowest found, in a cell of its own with the whole layer.", "the_layer_alone_in_rev-vdW-DF2": {"copies_by_their_bonds": {"Si to 2 Si": 6, "Si to 2 Ni and 1 Si": 3, "Si to 1 Ni and 2 Si": 3, "Si to 1 Ni and 1 Si": 3}, "contacts_of_bonding_length_between_copies": {"Si–Si": 21}}, "search": "The learned potential PET-MAD began 18 scans and 40 guesses with the bonds half made, and refined the lowest. DFT tried 3 of its lowest paths, and a lower one may exist. Moves between sites are taken to be faster than the step.", "known_errors": ["Against 15 barriers of small molecules on Ru, Rh, Ir and NiAl, derived from measurements (three are those of functionals that match molecular beams, one of them RPBE), the mean absolute error was 0.41 eV (46% of the mean size) in rev-vdW-DF2, 0.50 (55%) in r²SCAN+rVV10, 0.35 (39%) in optB88-vdW and 0.16 (18%) in RPBE. On average rev-vdW-DF2 put the 7 from the gas 0.56 eV (77%) too low, the 5 splittings on the surface 0.29 eV (31%) too low and the 3 recombinations 0.28 eV (22%) too high. In rev-vdW-DF2, 29 differences between them of over 0.2 eV (0.87 on average) were 58% off, and 86% had the right sign. So rev-vdW-DF2 missed our pass mark (0.2 eV and 25%, with differences under 50% off and 85% right in sign). RPBE met it. Trends between faces are barely tested. No measured case had a halogen, a precursor or a large ligand, or was on Mo or a silicide.", "In all 26 whole reactions that were checked against tabulated enthalpies (of metal halides, carbonyls and RuO₄), all four methods put the way from the gaseous precursor to the film too far uphill, by a mean 1.6 to 1.9 eV a molecule (47% to 57% of the mean size). Their spread doesn't show this error, and how it's shared among the steps is unknown.", "That check is of clean faces. Among spectators only two values were checked, water's binding among O on Ru and CO's barrier to burning among O on Rh (with 0.44 of a layer, against the measured 0.5), and the mean absolute error was 0.18 eV (20% of the mean size) in rev-vdW-DF2, 0.33 (37%) in r²SCAN+rVV10, 0.18 (21%) in optB88-vdW and 0.27 (30%) in RPBE. These are too few for a pass.", "A lower arrangement may exist. A fragment that is no step's reactant has seldom had such a start.", "Of 161 random states and tops on covered faces, a search twice as long from another seed found one lower by over 0.1 eV for 29 (18%), by 1.12 eV at most, and only a higher one for 25. It found one for 1 of the 2 that had none.", "In 14 random cases with no spin in the narrower cells, VASP's r²SCAN+rVV10 gave the saddles' heights over their two ends within 0.008 eV of this program's on average (1.0% of their mean size), and 0.04 eV at worst."], "outcome": "On the lowest proposed path DFT couldn't converge this step's saddle, so the barrier is only an estimate, which may be too high or too low. The top is no stationary point: DFT relaxed it with its reacting coordinates held where PET-MAD's path was highest, and with springs on any other bond within the adsorbate that was about to part. Its distances from the slab were held too, as a first relaxation slid away from that point or was otherwise unsound. ", "reaction_energy_eV": {"covered": {"rev-vdW-DF2": 1.01, "r²SCAN+rVV10": 1.12, "optB88-vdW": 0.97, "RPBE": 1.14, "range": "0.17 eV, 16% of their mean size (0.15 eV without RPBE)", "signs": "agree"}, "clean": {"rev-vdW-DF2": 0.84, "r²SCAN+rVV10": 0.97, "optB88-vdW": 0.83, "RPBE": 0.84}}, "in_rev-vdW-DF2": {"apart": {"Ni(CO)*": "Ni to 1 Ni and 5 Si", "Ni*": "Ni to 1 Ni and 5 Si", "CO*": "C to 2 Si"}, "at_the_top": {"bonds_to_the_slab_Å": {"Ni1–Si(s)": [2.23], "Ni1–Si(l)": [2.27, 2.33, 2.42, 2.52], "Ni1–Ni(s)": [2.59], "C2–Si(l)": [1.89, 2.05]}, "own_bonds_Å": {"Ni1–C2": 2.21, "C2–O3": 1.2}, "bader_charge_e": -1.36, "bader_charges_e": {"Ni1": -0.27, "C2": -0.04, "O3": -1.05}, "work_function_eV": {"the_layer_alone": 4.43, "with_it": 4.82}, "wavenumbers_cm-1": "36 87 150 170 218 256 298 435 1681"}}, "run_times": ["a search for a fragment's layers with the learned potential PET-MAD (111 atoms): 1,681 s on 16 vCPUs (AMD EPYC).", "anneals by molecular dynamics, and relaxations with a learned potential, and not DFT (105 atoms): 44 s on one shared H100.", "relaxations with a learned potential, and not DFT (105 atoms): 4 s on one shared H100.", "rev-vdW-DF2 relaxation of a slab in our DFT code, 4 runs (105 atoms): 53 to 91 s each on 16 vCPUs (AMD EPYC).", "rev-vdW-DF2 single point on a slab in our DFT code, with a search for lower electronic states, 4 runs (105 to 108 atoms): 46 to 740 s each on 16 vCPUs (AMD EPYC, Intel Xeon).", "a search for a fragment's poses with the learned potential PET-MAD (108 atoms): 891 s on 16 vCPUs (Intel Xeon).", "a search for a step's saddles with the learned potential PET-MAD (108 atoms): 2,764 s on 16 vCPUs (Intel Xeon).", "rev-vdW-DF2 search for a saddle and its ends in our DFT code, with the learned potential PET-MAD choosing the steps, 2 runs (108 atoms): 5,631 to 10,281 s each on 16 vCPUs (Intel Xeon).", "r²SCAN+rVV10 single point on a slab in our DFT code, with a search for lower electronic states, 2 runs (105 to 108 atoms): 288 to 355 s each on 16 vCPUs (AMD EPYC, Intel Xeon).", "optB88-vdW single point on a slab in our DFT code, with a search for lower electronic states, 2 runs (105 to 108 atoms): 81 to 111 s each on 16 vCPUs (AMD EPYC, Intel Xeon).", "RPBE single point on a slab in our DFT code, with a search for lower electronic states, 2 runs (105 to 108 atoms): 48 to 66 s each on 16 vCPUs (AMD EPYC, Intel Xeon).", "rev-vdW-DF2 relaxation of a held top in our DFT code, with the learned potential PET-MAD choosing the steps (108 atoms): 245 s on 16 vCPUs (Intel Xeon).", "rev-vdW-DF2 force constants of an adsorbate by finite differences in our DFT code (108 atoms): 405 s on 16 vCPUs (AMD EPYC)."]}